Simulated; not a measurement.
{"formula": "Bi12SiO20", "space_group": "I23", "property": "electronic permittivity and Born charges", "method": {"name": "HSE06 perturbation theory, with the ions held, on the structure from r²SCAN", "program": "dft", "known_error": "In our tests of HSE06 on 19 crystals without moments, the electronic permittivity was typically 2% from the measured one, and at worst 35% too low."}, "notes": ["The indices and the reflectance, at normal incidence, hold well below the gap and above the vibrations, and the polarisability is by Clausius and Mossotti's relation.", "Tensors have x along a and y in the plane of a and b, and a Born tensor is that of the atom at its site's listed position, with a row for each direction of the field. An element's sites are numbered in the structure's order.", "The structure's stability wasn't tested in HSE06.", "The values leave out spin–orbit coupling.", "The remaining notes are on the crystal's structure and ground state.", "With spin–orbit coupling a gap in r²SCAN is usually too narrow, so it needn't be nearer the real one than the gap without."], "caution": "The crystal's structure or ground state is in some doubt; see the notes after the results.", "structure": {"cell": {"a": 10.147}, "sites": [["Bi", "24f", 0.0162, 0.1759, 0.3178], ["Si", "2a", 0, 0, 0], ["O", "8c", 0.1972, 0.1972, 0.1972], ["O", "8c", 0.4061, 0.4061, 0.4061], ["O", "24f", 0.0136, 0.3667, 0.7503]], "relaxed_in": "r²SCAN", "starting_structure": "a measured one from the Crystallography Open Database"}, "values": {"electronic_permittivity": 5.34, "refractive_index": 2.31, "principal_refractive_indices": [2.31, 2.31, 2.31], "birefringence": 0.0, "reflectance_below_the_gap": 0.157, "electronic_polarisability_Å3_per_formula_unit": 73.7, "electronic_permittivity_tensor": [[5.34, 0, 0], [0, 5.34, 0], [0, 0, 5.34]], "born_charges_e": [{"site": "Bi", "mean": 4.27, "tensor": [[4.44, -0.02, 0.07], [-0.04, 3.51, 0.19], [-0.09, 0.55, 4.86]]}, {"site": "Si", "mean": 3.23}, {"site": "O1", "mean": -2.84, "tensor": [[-2.84, 0.68, 0.89], [0.89, -2.84, 0.68], [0.68, 0.89, -2.84]]}, {"site": "O2", "mean": -2.63, "tensor": [[-2.63, -0.18, -0.04], [-0.04, -2.63, -0.18], [-0.18, -0.04, -2.63]]}, {"site": "O3", "mean": -2.72, "tensor": [[-2.97, -0.93, 0.19], [-0.43, -3.56, 0.15], [0.09, 0.07, -1.62]]}]}, "measured": ["The measured electronic permittivity is 5.7, from the refractive index (quoted by Biaggio et al., Physical Review Letters, 1997).", "Measured: refractive index 2.54.", "Measured: refractive index 2.53 (at 633 nm)."], "ground_state": {"method": "r²SCAN", "program": "dft", "energy_above_hull_meV_per_atom": 0, "magnetic_order": "none"}, "notes_on_the_results": {"notes": ["The remaining notes are on the crystal's structure and ground state.", "The ground state's band edges weren't searched for again with spin–orbit coupling, so its gap with that may be too wide.", "Without spin–orbit coupling, a wide gap in r²SCAN of an oxide of Bi is typically within about 10% of the measured edge of absorption."]}, "run_times": {"this_property": ["HSE06 single point (33 atoms, 2×2×2 k-mesh): 64 s on 16 vCPUs (Intel Xeon).", "HSE06 DFPT permittivity and Born charges with their ground state, 2 runs (33 atoms): 5.0 min (2×2×2 k-mesh) and 49 min (3×3×3 k-mesh) on 16 vCPUs (AMD EPYC).", "r²SCAN DFPT permittivity and Born charges with their ground state, 2 runs (33 atoms): 62 s (2×2×2 k-mesh) and 5.5 min (3×3×3 k-mesh, 4×4×4 k-mesh for the field's response in a reduced basis) on 16 vCPUs.", "Together these used 16 vCPU-hours."]}}